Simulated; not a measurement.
{"material": "amorphous SiO₂/largely crystalline HfO₂ with an oxide layer of 75% Mo and 25% V", "family": "dipole layers between amorphous silica and largely crystalline hafnia", "design": {"dopant": "V", "codopant": "Mo", "share": 75}, "added_cations_1e14_per_cm2": {"Mo": 5.44, "V": 1.81}, "method": "Learned potentials made this structure. NEP89 quenched the two films, and PET-MAD relaxed them, and then, with every mass set to 25 u, melted the middle of the stack at 5000 K, held it at 3200 K for 4.5 ps, cooled it to 1400 K in 9 ps and then to 100 K, and relaxed it. r²SCAN at 500 eV (PAW, Γ point, dipole correction) then relaxed it for up to 12 steps, towards 0.12 eV/Å. Atoms tagged 0 stayed where the potentials put them, and those tagged 2 moved as one body. The undoped stacks' and crystalline oxides' values were calculated beforehand in the DFT code, with the same PAW files. A threshold shift is the vacuum step of a blank, which is the same stack with a layer of HfO₂, less this stack's.", "check_against_measurements": "This method missed its check: for six elements, differences between mean shifts were 0.32 V off, where 0.25 was allowed and predicting no change gives 0.44. That supports a large change's direction, and not its size. The other quantities are unchecked. No measured shift was compared for Mo. No measured shift was compared for V.", "limits": "There is no silicon channel, gate metal or fixed charge, and the layer was put at the interface by hand. The potentials have no explicit long-range electrostatics. PET-MAD's energies favour large dipoles more than r²SCAN's do, so it probably exaggerates differences between layers. The slab's free faces can set its gap. The melt's height is fixed by an assumed volume for each oxide, which the added thickness mostly repeats.", "note": "This is one small glass. Its step scatters from glass to glass by 0.6 to 1.2 V, depending on the layer, so only the mean of many is a prediction. A state's shares are as the DFT code divides it among the atoms, and another division would give other shares.", "zero_of_the_shifts": "The blank only adds HfO₂ to HfO₂, which should shift nothing, yet its vacuum step lies 0.26 ± 0.05 V from that of the stack with no layer, for an unknown cause. So the zero of these shifts is unsure by about that much, and those from the blank were mostly more negative than the measured ones. This layer's mean shift is negative from the blank and positive from the stack with no layer, so the calculation doesn't show which way it moves a threshold.", "threshold_shift_of_all_cells_V": {"mean": -0.216, "standard_error": 0.086, "cells": 121, "mean_from_the_stack_with_no_layer": 0.033}, "r2SCAN": {"vacuum_step_hafnia_less_silica_eV": -0.8, "slab_gap_eV": 1.995, "highest_filled_state_shares": {"Si": 0.0, "O": 0.95, "Hf": 0.05, "V": 0.0, "Mo": 0.0}, "lowest_empty_state_shares": {"Si": 0.01, "O": 0.25, "Hf": 0.02, "V": 0.47, "Mo": 0.25}, "threshold_shift_V": -0.744, "largest_force_left_eV_per_angstrom": 0.171, "dopants": {"Mo": {"effective_coordination_number": 4.11, "oxygen_bond_angstrom": 1.792, "share_of_its_oxygens_on_Si": 0.19, "share_of_its_oxygens_on_Hf": 0.5}, "V": {"effective_coordination_number": 3.93, "oxygen_bond_angstrom": 1.725, "share_of_its_oxygens_on_Si": 0.22, "share_of_its_oxygens_on_Hf": 0.33}}, "Si_O_Si_bridges": 43, "oxygens_on_one_Si": 10, "O_O_bonds": 0}, "structure_from_the_learned_potentials": {"cell_angstrom": [10.5, 10.5, 31.0], "elements": "Si O Si Si Si O O O O Si O O Si O O O O O Si O O Si O O Si Si O Si O Si O O O O Si O O Si O Si O O O Si Si O Si Si Si O Si O O O Si O O O O O O O O Si O O O O O Si O O Hf O Hf O O O O O O Hf O O O Hf Hf O Hf O O Hf Hf Hf O O Hf O Hf O O Hf Hf Hf O Hf O O O Hf O O Hf Hf Hf O O O O O O Hf O O Hf O O O O O O O O O O Hf O O Hf Hf O O O O O O V O Mo O O O O O Mo V Mo Mo O O O O O O O O Mo O O O Mo O O O O", "tags": "0000100111000100000111001101100111011011100001101100001110011011110010002212121222122121222221112111211221222211221221211221112222211111121111111111111111111111111111111111111", "positions_angstrom": [[8.664, 9.329, 6.466], [10.185, 8.838, 6.405], [7.684, 6.596, 6.319], [7.259, 2.282, 8.745], [9.074, 8.425, 11.346], [2.057, 10.131, 6.387], [5.978, 1.662, 7.951], [2.667, 5.187, 11.331], [4.357, 6.887, 12.264], [2.796, 2.417, 9.314], [9.453, 3.037, 5.472], [3.985, 9.291, 7.862], [4.941, 5.082, 6.492], [10.372, 0.235, 9.75], [10.035, 4.465, 7.721], [1.264, 8.725, 8.45], [8.048, 9.364, 7.986], [1.68, 3.224, 8.518], [7.469, 8.053, 8.785], [3.445, 9.212, 12.903], [3.608, 7.274, 9.77], [0.967, 2.656, 15.96], [6.226, 5.941, 5.976], [8.746, 0.332, 5.855], [5.307, 4.298, 9.345], [3.888, 6.154, 10.928], [8.416, 2.32, 7.629], [9.214, 0.781, 10.793], [4.245, 3.1, 9.432], [5.539, 1.998, 6.405], [4.389, 0.881, 6.135], [6.364, 8.318, 13.266], [0.091, 8.336, 10.769], [7.966, 1.472, 9.997], [3.386, 0.126, 7.176], [2.151, 2.593, 10.828], [0.483, 4.707, 10.198], [2.026, 5.938, 6.339], [8.707, 9.979, 11.633], [4.884, 1.536, 13.381], [6.81, 3.723, 9.296], [6.88, 1.986, 5.482], [7.811, 8.13, 5.717], [4.512, 8.522, 9.163], [0.859, 4.606, 8.635], [9.905, 1.725, 11.924], [10.275, 2.628, 13.224], [1.22, 8.806, 6.829], [1.516, 4.047, 11.293], [5.186, 5.254, 10.614], [9.922, 4.499, 6.092], [8.8, 5.603, 5.697], [1.813, 5.718, 7.94], [5.887, 7.891, 8.644], [3.61, 10.044, 11.507], [0.724, 3.833, 12.674], [4.15, 0.969, 12.041], [4.932, 5.23, 8.095], [3.539, 5.602, 5.874], [2.192, 9.968, 10.713], [0.526, 1.965, 14.512], [0.9, 5.006, 5.576], [4.716, 9.511, 10.441], [0.89, 9.446, 9.876], [7.972, 7.918, 10.282], [5.389, 6.403, 14.637], [4.967, 3.49, 6.181], [1.839, 7.519, 6.086], [6.384, 7.255, 17.308], [8.409, 1.913, 6.058], [7.998, 6.759, 7.933], [3.024, 1.074, 8.42], [6.189, 5.299, 24.002], [7.301, 3.549, 23.712], [4.701, 0.135, 21.254], [10.022, 0.047, 23.514], [2.291, 6.645, 19.396], [7.632, 1.8, 25.526], [5.317, 0.344, 14.436], [4.823, 1.797, 25.478], [10.021, 3.542, 23.51], [3.525, 0.046, 25.101], [8.445, 10.06, 20.27], [2.053, 0.046, 23.709], [7.303, 0.051, 23.712], [10.201, 0.102, 21.244], [0.938, 1.796, 23.991], [6.189, 5.436, 21.88], [0.939, 8.796, 23.994], [2.381, 8.798, 25.524], [2.38, 1.799, 25.517], [8.777, 3.547, 25.099], [0.939, 5.295, 23.992], [4.94, 7.134, 21.211], [9.026, 1.917, 21.302], [3.773, 2.021, 21.072], [6.19, 8.801, 24.0], [5.085, 8.27, 19.404], [7.058, 8.856, 19.114], [7.232, 7.001, 20.053], [4.773, 0.049, 23.518], [3.56, 5.278, 18.534], [1.576, 7.014, 21.29], [8.776, 0.049, 25.101], [7.634, 5.298, 25.528], [10.392, 3.46, 21.262], [10.075, 1.798, 25.47], [4.824, 5.298, 25.477], [2.051, 7.046, 23.71], [6.187, 1.8, 24.001], [4.727, 5.077, 16.775], [1.849, 3.529, 20.155], [3.526, 7.046, 25.102], [3.523, 3.546, 25.101], [7.365, 1.497, 20.269], [10.02, 7.046, 23.51], [4.823, 8.796, 25.474], [0.987, 1.906, 21.982], [2.38, 5.296, 25.523], [0.62, 0.809, 19.695], [6.182, 1.453, 21.858], [8.779, 7.047, 25.102], [7.633, 8.803, 25.528], [5.047, 1.647, 16.688], [3.026, 3.677, 21.795], [3.443, 5.618, 21.596], [4.772, 7.047, 23.517], [10.075, 5.295, 25.467], [4.772, 3.547, 23.518], [2.052, 3.548, 23.706], [10.075, 8.792, 25.47], [0.063, 6.18, 17.386], [1.172, 8.75, 18.204], [5.827, 8.862, 21.869], [7.924, 4.908, 18.186], [3.149, 8.626, 18.886], [0.957, 5.115, 21.936], [7.301, 7.05, 23.717], [2.26, 1.741, 19.086], [4.062, 3.331, 16.054], [6.669, 3.439, 19.973], [3.223, 8.281, 21.091], [8.021, 7.054, 15.162], [8.694, 4.793, 21.023], [8.777, 8.322, 18.08], [5.122, 5.57, 19.594], [7.136, 3.565, 13.709], [2.671, 7.056, 14.465], [4.075, 7.738, 13.865], [3.673, 7.152, 17.409], [4.001, 2.588, 14.184], [3.73, 9.911, 17.222], [0.734, 8.87, 21.816], [8.059, 2.057, 18.194], [8.963, 3.531, 17.866], [5.127, 6.846, 16.415], [7.38, 6.961, 13.616], [10.354, 7.53, 18.404], [1.424, 1.708, 17.182], [6.009, 0.14, 19.661], [8.907, 7.444, 12.617], [6.563, 9.858, 17.17], [8.836, 3.178, 13.779], [3.447, 3.299, 18.1], [6.462, 3.607, 15.182], [4.773, 8.547, 15.454], [7.117, 5.145, 20.34], [3.258, 0.028, 19.66], [7.08, 5.171, 13.002], [10.334, 6.984, 20.113], [5.147, 10.406, 16.305], [10.081, 3.582, 19.189], [10.0, 3.407, 16.359], [2.138, 3.743, 15.735], [6.239, 2.332, 12.832]]}, "structure_after_r2SCAN": {"cell_angstrom": [10.5, 10.5, 31.0], "elements": "Si O Si Si Si O O O O Si O O Si O O O O O Si O O Si O O Si Si O Si O Si O O O O Si O O Si O Si O O O Si Si O Si Si Si O Si O O O Si O O O O O O O O Si O O O O O Si O O Hf O Hf O O O O O O Hf O O O Hf Hf O Hf O O Hf Hf Hf O O Hf O Hf O O Hf Hf Hf O Hf O O O Hf O O Hf Hf Hf O O O O O O Hf O O Hf O O O O O O O O O O Hf O O Hf Hf O O O O O O V O Mo O O O O O Mo V Mo Mo O O O O O O O O Mo O O O Mo O O O O", "tags": "0000100111000100000111001101100111011011100001101100001110011011110010002212121222122121222221112111211221222211221221211221112222211111121111111111111111111111111111111111111", "positions_angstrom": [[8.664, 9.329, 6.466], [10.185, 8.838, 6.405], [7.684, 6.596, 6.319], [7.259, 2.282, 8.745], [9.024, 8.463, 11.384], [2.057, 10.131, 6.387], [5.978, 1.662, 7.951], [2.693, 5.253, 11.4], [4.471, 7.014, 12.208], [2.803, 2.427, 9.312], [9.453, 3.037, 5.472], [3.985, 9.291, 7.862], [4.941, 5.082, 6.492], [10.312, 0.227, 9.702], [10.035, 4.465, 7.721], [1.264, 8.725, 8.45], [8.048, 9.364, 7.986], [1.68, 3.224, 8.518], [7.469, 8.053, 8.785], [3.346, 9.309, 12.803], [3.611, 7.282, 9.766], [0.336, 2.936, 15.947], [6.226, 5.941, 5.976], [8.746, 0.332, 5.855], [5.311, 4.304, 9.345], [3.922, 6.192, 10.947], [8.416, 2.32, 7.629], [9.188, 0.796, 10.765], [4.256, 3.1, 9.416], [5.539, 1.998, 6.405], [4.389, 0.881, 6.135], [6.238, 8.603, 13.421], [0.045, 8.367, 10.795], [7.921, 1.467, 9.995], [3.386, 0.126, 7.176], [2.17, 2.658, 10.822], [0.52, 4.754, 10.196], [2.026, 5.938, 6.339], [8.674, 10.024, 11.632], [4.602, 1.822, 13.321], [6.816, 3.733, 9.277], [6.88, 1.986, 5.482], [7.811, 8.13, 5.717], [4.512, 8.522, 9.163], [0.859, 4.606, 8.635], [9.903, 1.771, 11.844], [10.12, 2.768, 13.102], [1.22, 8.806, 6.829], [1.55, 4.104, 11.302], [5.187, 5.252, 10.618], [9.922, 4.499, 6.092], [8.8, 5.603, 5.697], [1.813, 5.718, 7.94], [5.887, 7.891, 8.644], [3.558, 10.16, 11.436], [0.73, 3.865, 12.661], [4.029, 1.122, 11.952], [4.932, 5.23, 8.095], [3.539, 5.602, 5.874], [2.141, 10.039, 10.645], [0.049, 2.13, 14.53], [0.9, 5.006, 5.576], [4.676, 9.57, 10.41], [0.842, 9.454, 9.863], [7.961, 7.93, 10.288], [5.154, 6.624, 14.701], [4.967, 3.49, 6.181], [1.839, 7.519, 6.086], [5.77, 7.573, 17.359], [8.409, 1.913, 6.058], [7.998, 6.759, 7.933], [3.024, 1.074, 8.42], [5.386, 5.89, 23.898], [6.498, 4.14, 23.607], [3.944, 0.616, 21.111], [9.219, 0.637, 23.41], [1.613, 7.143, 19.287], [6.828, 2.39, 25.421], [4.89, 0.584, 14.365], [4.02, 2.387, 25.373], [9.218, 4.132, 23.406], [2.722, 0.637, 24.996], [7.694, 10.498, 20.18], [1.25, 0.636, 23.604], [6.5, 0.642, 23.608], [9.383, 0.517, 21.135], [0.134, 2.387, 23.887], [5.354, 5.923, 21.784], [0.136, 9.387, 23.889], [1.578, 9.388, 25.419], [1.577, 2.39, 25.412], [7.974, 4.137, 24.994], [0.136, 5.886, 23.888], [4.131, 7.656, 21.14], [8.293, 2.375, 21.239], [2.91, 2.452, 21.0], [5.387, 9.391, 23.896], [4.368, 8.733, 19.302], [6.35, 9.294, 19.031], [6.462, 7.439, 19.959], [3.97, 0.64, 23.413], [2.748, 5.56, 18.475], [0.867, 7.54, 21.184], [7.973, 0.639, 24.996], [6.83, 5.888, 25.424], [9.451, 4.069, 21.255], [9.272, 2.388, 25.366], [4.02, 5.888, 25.372], [1.248, 7.637, 23.606], [5.384, 2.39, 23.897], [4.082, 5.362, 16.682], [1.543, 4.336, 19.786], [2.722, 7.636, 24.998], [2.72, 4.137, 24.996], [6.607, 1.992, 20.177], [9.217, 7.636, 23.406], [4.02, 9.387, 25.369], [0.401, 2.807, 21.82], [1.577, 5.887, 25.418], [-0.027, 1.237, 19.753], [5.39, 1.995, 21.731], [7.976, 7.637, 24.997], [6.83, 9.393, 25.423], [4.534, 1.974, 16.534], [2.197, 4.201, 21.672], [2.627, 6.217, 21.612], [3.969, 7.637, 23.413], [9.272, 5.885, 25.362], [3.969, 4.137, 23.414], [1.249, 4.139, 23.601], [9.272, 9.382, 25.365], [-0.628, 6.544, 17.346], [0.486, 9.188, 17.992], [5.054, 9.393, 21.771], [7.287, 5.305, 18.114], [2.463, 9.052, 18.677], [0.176, 5.646, 21.797], [6.498, 7.641, 23.613], [1.613, 2.212, 19.097], [3.422, 3.633, 15.977], [5.862, 3.89, 19.827], [2.469, 8.858, 20.951], [7.805, 7.297, 15.319], [7.805, 5.297, 20.99], [8.111, 8.744, 18.027], [4.295, 5.987, 19.523], [7.021, 3.821, 13.681], [2.476, 7.067, 14.165], [3.914, 7.83, 13.772], [3.045, 7.48, 17.307], [3.68, 2.892, 14.077], [3.095, 10.253, 16.981], [-0.024, 9.388, 21.748], [7.496, 2.507, 18.198], [8.369, 3.974, 17.799], [4.554, 7.136, 16.429], [7.217, 7.222, 13.753], [9.692, 7.961, 18.29], [0.74, 2.059, 17.224], [5.307, 0.616, 19.558], [8.771, 7.585, 12.717], [5.987, 10.201, 17.114], [8.684, 3.482, 13.34], [2.906, 3.511, 17.94], [6.75, 3.805, 15.256], [4.3, 8.764, 15.394], [6.242, 5.613, 20.225], [2.624, 0.495, 19.425], [6.838, 5.468, 13.104], [9.636, 7.507, 20.022], [4.595, 10.734, 16.199], [9.489, 4.068, 19.158], [9.417, 3.752, 16.286], [1.518, 4.002, 15.646], [5.99, 2.61, 12.9]]}, "run_times": ["melt and quench of 2 cells with the learned potential PET-MAD, 64 runs (175 atoms): 3,344 to 6,126 s each on 4 vCPUs (AMD EPYC, Intel Xeon).", "r²SCAN relaxation, 128 runs (175 atoms): 108 to 1,922 s each on 16 vCPUs (AMD EPYC, Intel Xeon).", "HSE06 single point, 3 runs (175 atoms): 608 to 1,364 s each on 16 vCPUs (AMD EPYC, Intel Xeon)."]}